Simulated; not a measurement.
{"formula": "Fr2NaRuF6", "space_group": "Fm-3m", "property": "refractive index and optical absorption", "method": {"name": "r²SCAN by independent particles, moved to HSE06's gap, without excitons, local fields, phonons or spin–orbit coupling", "program": "dft", "known_error": "We have no test on magnets, and in our tests on 54 other crystals with direct gaps over 1.2 eV, it missed the refractive index measured below the gap by 3% on average."}, "notes": ["Spin–orbit coupling, which is left out, may change the gap and this spectrum.", "The onsets share the error of HSE06's gap. In our one test on a magnet of a 4d or 5d metal HSE06's gap was about 2 eV wider than the measured one, and in 44 magnetic insulators of 3d metals it missed by 0.7 eV on average.", "The remaining notes are on the crystal's structure and ground state.", "Nearly all the compounds of Fr from which the hull is built are copies of like elements' compounds, so a missing competing phase is likelier than usual.", "The magnetic orders were compared without spin–orbit coupling, which is strong on Ru, and can change which is lowest.", "r²SCAN can choose the wrong magnetic order, or give one to a crystal that really has none."], "caution": "Some of these results are doubtful; see the notes after them.", "structure": {"cell": {"a": 8.892}, "sites": [["Fr", "8c", 0.25, 0.25, 0.25], ["Na", "4a", 0, 0, 0], ["Ru", "4b", 0.5, 0.5, 0.5], ["F", "24e", 0.2723, 0, 0]], "relaxed_in": "r²SCAN", "starting_structure": "a guess, made by putting other elements into another crystal's structure, with its cell estimated from like compounds, by learned potentials and a fit to DFT's volumes"}, "values": {"refractive_index_at_long_wavelengths": 1.61, "electronic_permittivity": 2.59, "refractive_index_at_589_nm": 1.62, "abbe_number": null, "onset_of_direct_absorption_at_1_per_μm_eV": 6.46, "onset_above_band_gap_eV": 3.8, "onset_of_direct_absorption_at_10_per_μm_eV": 6.97, "direct_absorption_at_589_nm_per_μm": 0, "efficiency_of_an_ideal_solar_cell_0.5_μm_thick_by_direct_absorption_percent": 0.1}, "ground_state": {"method": "r²SCAN", "program": "dft", "energy_above_hull_meV_per_atom": 10, "magnetic_order": "ferromagnetic", "kind_of_order_is_decided_in_this_method": false}, "notes_on_the_results": {"notes": ["Every transition is moved up by 1.86 eV, which makes the least direct gap 2.66 eV, as in HSE06. That is also its band gap.", "The transition across r²SCAN's least direct gap, at X, is forbidden or nearly so: its Kane energy 2|p|²/m is under 0.01 eV. No transition at that point up to 3.0 eV higher has a mean Kane energy of 1 eV.", "Direct absorption that is under 1 per μm, but can still matter in a thick piece, begins at the least direct gap of 2.66 eV.", "Some polarisation reaches 1 per μm at 6.43 eV, and at 8.01 eV all of them do, a spread of 1.58 eV. In between, the strongest absorption falls back to 1.3 per μm, at 7.94 eV.", "Up to 10 eV, the mean ε₂, smoothed by 0.1 eV, has peaks of 0.86 at 7.2 eV and 5.2 at 9.8 eV.", "The mean index rises by 0.0090 from 656 to 486 nm, for an Abbe number of 69.2, which doesn't count, since the crystal absorbs at or near those wavelengths.", "Sunlight (AM1.5G) offers 4.4 mA/cm² above the band gap of 2.66 eV, of which a film 500 nm thick on a mirror, with no reflection at its front, absorbs 0.0. With only the radiative loss of a perfect absorber with that gap, a film's efficiency would be 0.1%. That is as uncertain as the absorption near the edge.", "The shift exceeds the gap that it corrects, so the strength of the absorption near the edge is uncertain. Where that absorption is strong, the index is uncertain too, even at long wavelengths. In a magnet one shift for all transitions is crude, and those within an ion's own shell, which colour many such crystals, are missing. Its magnetic order, with its orbitals, has less symmetry than the given structure, and so adds to any difference between polarisations. Domains, or warmth, would average that part out.", "The remaining notes are on the crystal's structure and ground state.", "The magnetic order is undecided, since the lowest states are too close to rank with confidence.", "The gap depends on the order: in r²SCAN and on the same k-points, another state, with opposed spins and no net moment, has a gap that is 0.06 eV wider.", "A distortion to a lower symmetry strains the crystal by up to 0.6% and shifts atoms by up to 0.04 Å, which is averaged out in the structure that is given.", "Without a U, the gap in r²SCAN of a compound with moments on an open d shell can be several times too narrow."]}, "run_times": {"this_property": ["HSE06 single point with band energies (10 atoms, 75 k-points, bands at 4 k-points, spin-polarised): 13 s on 32 vCPUs (AMD EPYC).", "r²SCAN single point with independent-particle optics, 2 runs (10 atoms, 6×6×6 k-mesh, spin-polarised): 28 s (1 k-point for the optics, 20 empty bands) and 5.0 min (41 empty bands, k·p interpolation between the k-points) on 4 vCPUs (AMD EPYC).", "Together these used 29 vCPU-minutes."]}}